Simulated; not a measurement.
{"formula": "Ba3Rh2WO9", "space_group": "P6_3/mmc", "property": "electric field gradients and quadrupole couplings", "method": {"name": "r²SCAN", "program": "dft", "known_error": "In our tests on 74 crystals, 83 quadrupole couplings of various elements lay typically 10% from the measured ones, and within 25% four times in five, though small ones can be far off."}, "notes": ["The gradients are for atoms at rest. Vzz is the tensor's principal value of largest size. A coupling is the size of eQVzz/h, for the isotope's tabulated quadrupole moment Q (Stone, IAEA, INDC(NDS)-0833, 2021). A site's number counts its element's sites in the structure's order.", "Spin–orbit coupling is left out, which can move the gradients at and beside W. In our tests it moved some heavy elements' by next to nothing, and Bi's in Bi₂Se₃ by over half.", "We haven't compared a gradient at W with measurement, so the known error doesn't cover it.", "The remaining notes are on the crystal's structure and ground state.", "In our tests on compounds of Rh, Ir, Pd, Pt or Au with oxygen or a halogen, the gap in r²SCAN was typically 30 to 50% narrower than HSE06's, which may itself be too wide."], "values": {"sites": {"Ba1": {"Vzz_1e21_V_per_m2": 6.42, "asymmetry": 0.0, "isotope": "137Ba", "quadrupole_coupling_size_MHz": 36.7, "highest_NQR_line_MHz": 18.3}, "Ba2": {"Vzz_1e21_V_per_m2": 3.19, "asymmetry": 0.0, "isotope": "137Ba", "quadrupole_coupling_size_MHz": 18.2, "highest_NQR_line_MHz": 9.1}, "Rh": {"Vzz_1e21_V_per_m2": 1.09, "asymmetry": 0.0}, "W": {"Vzz_1e21_V_per_m2": 3.82, "asymmetry": 0.0}, "O1": {"Vzz_1e21_V_per_m2": -11.7, "asymmetry": 0.19, "Vzz_axis": "at right angles to c", "isotope": "17O", "quadrupole_coupling_size_MHz": 7.26, "highest_NQR_line_MHz": 2.16}, "O2": {"Vzz_1e21_V_per_m2": 6.53, "asymmetry": 0.02, "Vzz_axis": "along its bonds to Rh and W", "isotope": "17O", "quadrupole_coupling_size_MHz": 4.04, "highest_NQR_line_MHz": 1.21}}}, "structure": {"cell": {"a": 5.728, "c": 14.348}, "sites": [["Ba", "2b", 0, 0, 0.25], ["Ba", "4f", "1/3", "2/3", 0.0986], ["Rh", "4f", "1/3", "2/3", 0.6563], ["W", "2a", 0, 0, 0], ["O", "6h", 0.5152, 0.0304, 0.25], ["O", "12k", 0.1586, 0.3172, 0.5766]], "relaxed_in": "r²SCAN", "starting_structure": "a guess, made by putting other elements into another crystal's structure, and relaxing or resizing it with learned potentials"}, "ground_state": {"method": "r²SCAN", "program": "dft", "energy_above_hull_meV_per_atom": 0, "magnetic_order": "none"}, "notes_on_the_results": {"notes": ["By Löwdin's projections, O1's p orbital along the axis of Vzz holds 1.82 electrons, and the two across it 1.53 each on average; O2's p orbital along the axis of Vzz holds 1.55 electrons, and the two across it 1.70 each on average. These counts move charge from anions to cations, so they compare only between sites with like neighbours, and to about 0.03 electron. In our tests such counts followed large changes of a gradient, but not always those of about 10%."]}, "run_times": {"this_property": ["r²SCAN single point with electric field gradients (30 atoms, 147 k-points): 11 s on 16 vCPUs (AMD EPYC).", "r²SCAN single point (30 atoms, 147 k-points): 13 s on 16 vCPUs (AMD EPYC).", "Together these used 6.4 vCPU-minutes."]}}